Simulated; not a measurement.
{"formula": "C16H24CdN8O8", "space_group": "P-1", "property": "spin–orbit splittings at the band edges", "method": {"name": "r²SCAN with spin–orbit coupling", "program": "dft", "known_error": "In our tests on 11 semiconductors with no atom heavier than tellurium, r²SCAN's split-off energies were typically 5% under the measured ones (in Carrier and Wei, arXiv:cond-mat/0403409), while its gaps are usually too narrow, and its spin splittings have had only one test against measurement (Sakano et al., arXiv:1205.3005)."}, "notes": ["The bands, and so the gap, were made self-consistent with spin–orbit coupling, with no atom moved.", "The crystal has an inversion, which with time reversal keeps every level twofold, so no band's spins are split.", "Coordinates of k are in the reciprocal axes of the conventional cell.", "The remaining notes are on the crystal's structure and ground state.", "In a crystal of molecules, the gap in r²SCAN+rVV10 was typically 35 to 45% narrower than by G₀W₀ in our tests."], "structure": {"cell": {"a": 7.541, "b": 7.726, "c": 9.689, "alpha": 93.63, "beta": 95.97, "gamma": 111.38}, "sites": [["Cd", "1a", 0, 0, 0], ["C", "2i", 0.0319, 0.6882, 0.7295], ["C", "2i", 0.1043, 0.4654, 0.3495], ["C", "2i", 0.1024, 0.0273, 0.486], ["C", "2i", 0.2422, 0.347, 0.2027], ["C", "2i", 0.2473, 0.1921, 0.5808], ["C", "2i", 0.3582, 0.6612, 0.9662], ["C", "2i", 0.3791, 0.3164, 0.1217], ["C", "2i", 0.4882, 0.1946, 0.9602], ["O", "2i", 0.0958, 0.8237, 0.1644], ["O", "2i", 0.1961, 0.2809, 0.6707], ["O", "2i", 0.422, 0.2319, 0.5609], ["O", "2i", 0.4558, 0.0337, 0.322], ["N", "2i", 0.0556, 0.2387, 0.1787], ["N", "2i", 0.2764, 0.4849, 0.3059], ["N", "2i", 0.3249, 0.1818, 0.0156], ["N", "2i", 0.4297, 0.5854, 0.8641], ["H", "2i", 0.0039, 0.7881, 0.2318], ["H", "2i", 0.0937, 0.564, 0.4287], ["H", "2i", 0.1151, 0.063, 0.3791], ["H", "2i", 0.1499, 0.9099, 0.4937], ["H", "2i", 0.1848, 0.7497, 0.7264], ["H", "2i", 0.2208, 0.8982, 0.2193], ["H", "2i", 0.2078, 0.6084, 0.9779], ["H", "2i", 0.3511, 0.4724, 0.7909], ["H", "2i", 0.4076, 0.5901, 0.3489], ["H", "2i", 0.4465, 0.1139, 0.4014], ["H", "2i", 0.4862, 0.0989, 0.8737], ["H", "2i", 0.4975, 0.9413, 0.3649]], "relaxed_in": "r²SCAN+rVV10", "starting_structure": "a measured one from the Crystallography Open Database"}, "values": {"r²SCAN_gap_without_the_coupling_eV": 3.23, "r²SCAN_gap_with_the_coupling_eV": 3.22, "valence_top_at": "zone-boundary point k = (−0.5, 0.5, 0.5)", "conduction_bottom_at": "zone-boundary point k = (0, 0.5, 0)", "valence_spin_splitting_meV": 0, "valence_spin_splitting_coefficient_α_eV_Å": 0, "conduction_spin_splitting_meV": 0, "conduction_spin_splitting_coefficient_α_eV_Å": 0}, "ground_state": {"method": "r²SCAN+rVV10", "program": "dft", "energy_above_hull_meV_per_atom": 132, "magnetic_order": "none"}, "notes_on_the_results": {"notes": ["Without the coupling, neither edge is a threefold level that lies clear of the other bands, so no split-off energy is given."]}, "run_times": {"this_property": ["r²SCAN single point, 2 runs (57 atoms): 4 s (18 k-points) and 40 s (80 k-points) on 16 vCPUs.", "r²SCAN single point with band energies, 2 runs (57 atoms, 18 k-points): 10 s (bands at 59 k-points) and 44 s (bands at 107 k-points) on 16 vCPUs.", "r²SCAN+SOC single point with band energies (57 atoms, 18 k-points, with a search for the band edges over many further k-points): 18 s on 16 vCPUs (Intel Xeon).", "Together these used 31 vCPU-minutes."]}}